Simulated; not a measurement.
{"formula": "ZrSe2S", "space_group": "P2_1/m", "property": "dielectric response", "method": {"name": "r²SCAN perturbation theory for the field, and r²SCAN+rVV10 finite displacements for the vibrations, at 0 K", "program": "dft", "known_error": "In our tests against measurements, in r²SCAN, electronic permittivities over 5, in transition metals' compounds, were typically 16% too high (12 crystals), and static ones under 20 in those compounds were 13% off (10, mostly measured at room temperature)."}, "notes": ["In our tests on crystals that have gaps under 1.5 eV and no Pb or Bi, the electronic permittivity was up to 40% off.", "The indices and the reflectance, at normal incidence, hold well below the gap and above the vibrations, and the polarisability is by Clausius and Mossotti's relation. A single permittivity is a mean over directions, and the single index and the reflectance follow from the mean electronic permittivity. The principal indices are listed lowest first, and the birefringence is their spread.", "Tensors have x along a and y in the plane of a and b, and a Born tensor is that of the atom at its site's listed position, with a row for each direction of the field. An element's sites are numbered in the structure's order.", "The listed frequencies are harmonic, at Γ and transverse, with each degenerate set given once. Stability away from Γ wasn't calculated."], "caution": "Some of these results are doubtful; see the notes after them.", "values": {"static_permittivity": 13.0, "electronic_permittivity": 9.06, "ionic_permittivity": 3.95, "refractive_index": 3.01, "principal_refractive_indices": [2.501, 3.055, 3.404], "birefringence": 0.903, "reflectance_below_the_gap": 0.251, "electronic_polarisability_Å3_per_formula_unit": 15.8, "static_permittivity_tensor": [[15.3, 0, 0.07], [0, 16.8, 0], [0.07, 0, 6.93]], "electronic_permittivity_tensor": [[11.6, 0, -0.03], [0, 9.34, 0], [-0.03, 0, 6.26]], "born_charges_e": [{"site": "Zr", "mean": 3.51, "tensor": [[2.63, 0, 0.01], [0, 5.66, 0], [0.04, 0, 2.25]]}, {"site": "Se1", "mean": -0.8, "tensor": [[-0.5, 0, 0.38], [0, -1.48, 0], [-0.64, 0, -0.41]]}, {"site": "Se2", "mean": -0.63, "tensor": [[0.15, 0, -0.36], [0, -1.56, 0], [0.63, 0, -0.48]]}, {"site": "S", "mean": -2.08, "tensor": [[-2.27, 0, -0.03], [0, -2.63, 0], [-0.03, 0, -1.35]]}], "infrared_active_frequencies_cm-1": [45, 51, 160, 167, 200, 238, 241, 294, 341], "permittivity_that_each_adds": [0.09, 0.39, 0.75, 0.2, 0.04, 1.65, 0.63, 0.01, 0.18], "other_optical_frequencies_cm-1": [44, 47, 70, 74, 112, 179, 199, 216, 240, 280, 301, 308], "highest_polar_longitudinal_frequency_cm-1": 356}, "structure": {"cell": {"a": 5.288, "b": 3.709, "c": 9.36, "beta": 97.61}, "sites": [["Zr", "2e", 0.2167, 0.25, 0.3536], ["Se", "2e", 0.0512, 0.25, 0.8226], ["Se", "2e", 0.6108, 0.25, 0.8305], ["S", "2e", 0.7375, 0.25, 0.4497]], "relaxed_in": "r²SCAN+rVV10", "starting_structure": "a calculated one from the Open Quantum Materials Database"}, "ground_state": {"method": "r²SCAN+rVV10", "program": "dft", "energy_above_hull_meV_per_atom": 0, "magnetic_order": "none"}, "notes_on_the_results": {"notes": ["Light that passes straight through the layers has indices of 3.055 and 3.404, which differ by 0.348. The least direct gap is only 0.89 eV in r²SCAN+rVV10, whose gaps are usually too narrow, so the electronic permittivity and the figures that grow with it may be too large. In our tests r²SCAN's ε∞ was 7% above measurement in GaAs, but 29% in Cu₂O, whose band edge has d states.", "For a field straight across the layers the static permittivity is 6.93. Of the 3.95 that the ions add to the mean permittivity, 1.65 comes from the vibration at 238 cm⁻¹ (kinetic energy 70% S and 29% Zr), 0.75 from that at 160 cm⁻¹ (44% Se, 38% Zr and 18% S) and 0.63 from that at 241 cm⁻¹ (47% Zr and 44% S). The lowest vibration that adds 0.1 or more is at 51 cm⁻¹ (87% Se), and adds 0.39. The polar vibrations' mean frequency, weighted by what each adds and taken over inverse squares, is 130 cm⁻¹. That leaves out those under 51 cm⁻¹, which together add only 0.09.", "The lowest optical vibration's kinetic energy is 99% Se, and the highest one's 69% S and 27% Zr.", "The structure's symmetry forbids piezoelectricity.", "The remaining notes are on the crystal's structure and ground state.", "At its size, the gap in r²SCAN+rVV10 is typically 20 to 40% too narrow, by our tests, and can be under half the real one."]}, "run_times": {"this_property": ["r²SCAN+rVV10 finite-difference Γ-point phonons with their ground state (8 atoms, 126 k-points): 70 s on 16 vCPUs (AMD EPYC).", "r²SCAN DFPT permittivity and Born charges with their ground state (8 atoms, 126 k-points, 840-point k-mesh for the density and further k-points of its own for the field's response): 2.1 min on 16 vCPUs (AMD EPYC).", "Together these used 52 vCPU-minutes."]}}